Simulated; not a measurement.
{"formula": "GaS", "space_group": "C2/m", "property": "lattice thermal conductivity", "of": {"temperature_K": 300}, "method": {"name": "the phonons' Boltzmann equation with three-phonon, four-phonon and isotope scattering, and wave-like tunnelling between branches, on forces from r²SCAN+rVV10", "program": "The DFT code, phono3py 4.13 and FourPhonon 1.3, with our own scripts for the force constants", "known_error": "In our test of r²SCAN+rVV10 near 300 K on 14 crystals of layers or chains, and none of molecules, it was typically a factor of 1.4 from the measured value, and mostly too high."}, "notes": ["The conductivity is a mean over directions, for the perfect lattice as it is at 0 K, whether or not that survives to this temperature.", "The force constants were fitted to the forces in 118 randomly displaced supercells, with Born charges found by perturbation theory with r²SCAN.", "Across weak bonds the value is the least sure: in three layered crystals, other random supercells moved it by 11 to 24%, and the ratio of the best direction to the worst by up to 37%.", "The strongest bonds set the cubic forces' share, which says little of a loosely held atom.", "The carriers' medians are weighted by the heat that each mode carries, and that of the free path needn't be the product of the other two. These medians follow whichever modes still carry the heat, so more scattering can raise them.", "The carriers' speed along a direction is only its part that way, and the figures that name no direction are of the mean.", "Branches are counted from the lowest at each wavevector.", "The phonons' mesh has 714 wavevectors, and a listed mode's share of the heat is that of all its equivalent wavevectors together. The modes nearest Γ also stand for the longer waves that the mesh misses, so their shares, and those of the lowest frequencies, depend on the mesh.", "Tunnelling between branches is in the conductivity, and is left out of the shares of the heat and of the medians.", "The grains' walls are taken to scatter every phonon. The values by axis within one grain include tunnelling.", "An element's sites are numbered in the order in which the structure lists them.", "Wavevectors q are in the reciprocal axes of the conventional cell.", "The remaining notes are on the crystal's structure and ground state.", "The gap in r²SCAN+rVV10 is typically 20 to 30% too narrow, by our tests."], "values": {"conductivity_W_per_m_K": 12, "conductivity_by_axis_W_per_m_K": {"a": 4.5, "b": 24, "c": 5.8}, "principal_conductivities_W_per_m_K": [1.4, 11, 24], "isotopically_pure_conductivity_W_per_m_K": 13, "conductivity_in_100_nm_grains_W_per_m_K": 6.8, "conductivity_by_axis_within_one_100_nm_grain_W_per_m_K": {"a": 2.2, "b": 14, "c": 3.1}, "frequency_below_which_heat_is_carried_in_100_nm_grains_cm-1": {"50%": 76, "90%": 130}, "percent_of_heat_by_the_lowest_three_branches_in_100_nm_grains": 45, "lattice_thermal_diffusivity_mm2_per_s": 7.2, "isochoric_heat_capacity_MJ_per_m3_K": 1.71, "heat_carriers": {"median_free_path_nm": 60, "median_speed_km_per_s": 2.1, "median_lifetime_ps": 26, "percent_of_heat_capacity_that_carries_half_the_heat": 3.1}, "heat_carriers_along_the_best_direction": {"median_speed_km_per_s": 1.8, "median_lifetime_ps": 25, "percent_of_heat_capacity_that_carries_half_the_heat": 3.0}, "heat_carriers_along_the_worst_direction": {"median_speed_km_per_s": 0.91, "median_lifetime_ps": 41, "percent_of_heat_capacity_that_carries_half_the_heat": 0.32}, "frequency_below_which_heat_is_carried_cm-1": {"50%": 59, "90%": 120}, "percent_of_heat_by_frequency_cm-1": {"0 to 20": 8, "20 to 40": 26, "40 to 60": 17, "60 to 80": 15, "80 to 100": 12, "100 to 120": 12, "120 to 140": 6, "over 140": 4}, "percent_of_heat_by_branch": {"1": 16, "2": 22, "3": 22, "4": 7, "5": 5, "6": 5, "7 to 36": 25}, "modes_that_carry_the_most_heat": [{"branch": 3, "at": "q = (0, 1/17, 1/7)", "equivalent_wavevectors": 4, "frequency_cm-1": 35, "speed_km_per_s": 4.8, "lifetime_ps": 110, "percent_of_heat": 3.1}, {"branch": 2, "at": "q = (0, 0, 1/7)", "equivalent_wavevectors": 2, "frequency_cm-1": 11, "speed_km_per_s": 2.7, "lifetime_ps": 570, "percent_of_heat": 2.6}, {"branch": 3, "at": "q = (0, 1/17, 0)", "equivalent_wavevectors": 2, "frequency_cm-1": 30, "speed_km_per_s": 5.2, "lifetime_ps": 82, "percent_of_heat": 1.6}, {"branch": 3, "at": "q = (0, 0, 1/7)", "equivalent_wavevectors": 2, "frequency_cm-1": 25, "speed_km_per_s": 5.0, "lifetime_ps": 98, "percent_of_heat": 1.5}, {"branch": 3, "at": "q = (1/3, 1/17, −1/7)", "equivalent_wavevectors": 4, "frequency_cm-1": 33, "speed_km_per_s": 4.7, "lifetime_ps": 50, "percent_of_heat": 1.5}, {"branch": 3, "at": "q = (1/3, 0, 0)", "equivalent_wavevectors": 2, "frequency_cm-1": 28, "speed_km_per_s": 4.3, "lifetime_ps": 86, "percent_of_heat": 1.5}, {"branch": 3, "at": "q = (1/3, 1/17, 0)", "equivalent_wavevectors": 4, "frequency_cm-1": 40, "speed_km_per_s": 4.5, "lifetime_ps": 48, "percent_of_heat": 1.4}, {"branch": 2, "at": "q = (0, 1/17, 0)", "equivalent_wavevectors": 2, "frequency_cm-1": 16, "speed_km_per_s": 3.0, "lifetime_ps": 190, "percent_of_heat": 1.2}], "heat_capacity_weighted_anharmonic_linewidth_percent_of_frequency": 0.55, "cubic_forces_at_classical_thermal_displacements_percent_of_harmonic": 17, "four_phonon_percent_of_heat_carrying_phonons_scattering": 9, "tunnelling_percent_of_conductivity": 1}, "measured": ["Measured on GaS (P63/mmc): thermal conductivity 10 W/(m K) (single crystal, in the basal plane, 295 K, steady-state heat flow)."], "structure": {"cell": {"a": 16.001, "b": 3.58, "c": 9.395, "beta": 103.98}, "sites": [["Ga", "4i", 0.0686, 0, 0.0905], ["Ga", "4i", 0.2503, 0, 0.7007], ["Ga", "4i", 0.3631, 0, 0.5715], ["S", "4i", 0.0473, 0, 0.3321], ["S", "4i", 0.3448, 0, 0.3185], ["S", "4i", 0.3417, 0, 0.936]], "relaxed_in": "r²SCAN+rVV10", "starting_structure": "a calculated one from the Alexandria database"}, "ground_state": {"method": "r²SCAN+rVV10", "program": "dft", "energy_above_hull_meV_per_atom": 36, "magnetic_order": "none"}, "notes_on_the_results": {"notes": ["The direction of the lowest principal value lies 34° from a.", "The conductivity would be 12% higher without four-phonon scattering, and 13% lower in the relaxation-time approximation.", "Our own correction for the longest sound waves, which phono3py's mesh samples poorly, gives 8% of the conductivity.", "By the fitted force constants, the lowest optical mode at Γ is 66 cm⁻¹, with 72% of its kinetic energy on Ga (31% on Ga3 and 31% on Ga2) and 28% on S (12% on S1); and the lowest mode of the waves that double the cell, at q = (0, 0, 1/2), is 19 cm⁻¹, with 64% of its kinetic energy on Ga (46% on Ga1 and 11% on Ga2) and 36% on S (18% on S3 and 11% on S1). Under 40 cm⁻¹ the fit can be off by tens of cm⁻¹, and can hide a weak instability. A mode can be low because its atoms are heavy, so these shares needn't show which atom is held most loosely.", "A separate calculation of its harmonic spectrum, by frozen waves, found no imaginary mode at its own wavevectors.", "The remaining notes are on the crystal's structure and ground state.", "The crystal lies 36 meV per atom above another structure of this formula, a measured one (COD 9008966) in space group P6_3/mmc."]}, "run_times": {"this_property": ["Drawing of randomly displaced supercells: 1 s on 4 vCPUs (AMD EPYC).", "r²SCAN+rVV10 single point, 122 runs: from 6 s (36 atoms, 2×2×2 k-mesh) to 26 s (60 atoms, 18 k-points) on 16 vCPUs (AMD EPYC), summing to 23 min.", "r²SCAN DFPT permittivity and Born charges with their ground state (12 atoms, 60 k-points, further k-points of its own for the field's response): 36 s on 16 vCPUs (AMD EPYC).", "phono3py and FourPhonon, phonon Boltzmann transport with three-phonon scattering and randomly sampled four-phonon processes, after a fit of force constants to given forces (12 atoms, 714 three-phonon q-points): 6.3 min on 16 vCPUs (AMD EPYC).", "Together these used 7.9 vCPU-hours."]}}